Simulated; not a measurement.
{"material": "Ag₃Sn on AlGaN₂(10-10)", "family": "contacts to nitride semiconductors", "design": {"semiconductor": "AlGaN2", "face": "(10-10)", "contact": "Ag3Sn"}, "name": "Ag₃Sn on AlGaN₂(10-10)", "semiconductor": "AlGaN2", "semiconductor_face": "(10-10)", "contact": "Ag3Sn", "contact_structure": "relaxed from COD 9011118", "contact_space_group": "Pmmn", "spin": "none, so any magnetic order is left out", "terminating_element": null, "segregated_element": null, "method": "Periodic cells of alternating semiconductor and contact, each with two interfaces and its own orientation of the contact, which takes the strain. The learned potential PET-MAD chose each cell's endings and arrangement. Our DFT code then relaxed all but the semiconductor's middle in r²SCAN (PAW, 480 eV). A barrier joins r²SCAN's Fermi level to the bulk's HSE06 band edges through the electrostatic potential in that middle, with spin–orbit coupling in the valence edge. It is the named face's, and the interface energy is the mean of that face's and the opposite one's. The interface energy is against the bulk semiconductor and the strained contact, whose strain energy is the learned potential's, at the chemical potentials given, which are in the middle of any range that is left free, and against the pure element for any added atoms. That with no reservoir has each cell at the potentials that favour it least, of those that the two crystals allow with the difference between the two mixed elements held as given. A relaxation has settled once its forces are under 0.12 eV/Å and the next step promises under 0.03 eV, or once they are under 0.35 eV/Å and two steps have gained under 0.03 eV.", "check_against_measurements": {"summary": "This method failed its comparison with measurements on such contacts. Against published electron barriers of 13 contacts on GaN and AlN, it was 1.16 eV off (root mean square), though studies of n-type and p-type layers differ by more than that among themselves. Within one study, the difference between two contacts was 1.00 eV off, which is worse than the 0.42 eV of predicting none. AlGaN₂, BN, most compounds and interface energies are unchecked. That comparison came before the search was made to favour stoichiometric faces, and a rerun of most of its cases was still worse than predicting none. The calculated gaps of GaN and AlN are 3.15 and 5.61 eV, against a measured 3.43 (Liu et al., MRS Proceedings) and 6.02 (Physical Review B 82, 075208, 2010). So these values are this method's, and aren't known to be a real contact's.", "properties": {}}, "notes": ["this face is nonpolar, but the ordered crystal's two sides differ, so the barrier is one side's, and is rough, as the potential's slope in the semiconductor's middle is followed in a straight line to the face", "every interface is clean and at 0 K; the search lets the outer 3 to 4 Å of each crystal mix, which for a reactive metal can take up most or all of the contact, as that may be only 11 Å thick", "the search is short and can miss the lowest arrangement, and the barriers have no image lowering or band bending", "the k-mesh is shifted to leave out the zone's centre, so states at a band's very edge aren't sampled; a negative barrier means that the Fermi level lies in the band, and its size is rough", "VASP supplied the band edges' small steps from the k-mesh to the true extrema, and the spin–orbit shift", "the two mixed elements' chemical potentials differ as the energies of formation of AlN and GaN do, or as nearly as the contact allows", "in choosing the cells, any more or less N than a stoichiometric face has was priced at whichever end of the semiconductor's range of chemical potentials favours it least", "AlGaN₂ is an ordered crystal, which stands for the alloy with equal parts"], "electron_barrier_eV": 2.12, "hole_barrier_eV": 2.06, "hse06_band_gap_eV": 4.18, "interface_energy_J_per_m2": 1.69, "interface_energy_with_no_reservoir_J_per_m2": 1.69, "values_are": "means over the cells", "cells_without_a_result": 0, "barrier_standard_error_eV": 0.14, "barrier_standard_error_is": "from the 0.27 eV by which such a contact's cells usually scatter", "chemical_potentials_against_the_elements_eV": {"Al": -2.6, "Ga": -0.65, "N": -0.65, "Ag": -0.01, "Sn": -0.03}, "cells": [{"contact_face": "(100)", "contact_strains_percent": [4.4, -2.2], "area_angstrom2": 32.1, "formula": "Ag21Al18Ga18N36Sn7", "electron_barrier_eV": 2.2, "hole_barrier_eV": 1.98, "interface_energy_J_per_m2": 1.69, "rough_electron_barrier_at_the_opposite_face_eV": 1.91, "k_mesh": [6, 4, 1], "largest_force_eV_per_angstrom": 0.067, "relaxation_settled": true, "thickest_mixed_layer_angstrom": 0.0, "contact_atoms": 28, "contact_atoms_over_3.6_angstrom_from_the_semiconductors": 20, "structure_from_the_learned_potential": {"lattice_angstrom": [[0.0, 5.098, 0.0], [-6.291, 0.0, 0.0], [1.572, 2.547, 41.56]], "species": ["Ag", "Sn", "Ag", "Ag", "Ag", "Ag", "Ag", "Sn", "N", "N", "Al", "Al", "Ga", "Ga", "N", "N", "N", "N", "Al", "Al", "N", "N", "Ga", "Ga", "Al", "N", "Al", "N", "Ga", "N", "Ga", "N", "Al", "N", "Al", "N", "Ga", "N", "Ga", "N", "Al", "N", "Al", "N", "Ga", "N", "Ga", "N", "Al", "N", "Al", "N", "Ga", "N", "Ga", "N", "Al", "N", "Al", "N", "Ga", "N", "Ga", "N", "Al", "Al", "N", "N", "N", "N", "Ga", "Ga", "Al", "Al", "N", "N", "N", "N", "Ga", "Ga", "Sn", "Ag", "Ag", "Ag", "Ag", "Ag", "Sn", "Ag", "Ag", "Ag", "Ag", "Sn", "Ag", "Ag", "Ag", "Sn", "Ag", "Ag", "Ag", "Sn"], "cartesian_positions_angstrom": [[-6.292, 4.795, -16.117], [-3.146, 4.791, -16.029], [-4.684, 2.232, -16.017], [-1.605, 2.233, -16.013], [-1.558, 0.372, -13.725], [-4.739, 0.37, -13.724], [-3.146, 2.879, -13.585], [-6.288, 2.83, -13.482], [-6.292, 3.215, -11.334], [-3.146, 3.22, -11.32], [-3.146, 5.055, -11.271], [-6.291, 5.081, -11.277], [-1.59, 2.552, -10.465], [-4.702, 2.552, -10.465], [-1.571, 0.595, -10.442], [-4.721, 0.596, -10.442], [-1.569, 3.206, -8.637], [-4.723, 3.206, -8.637], [-1.572, 5.094, -8.594], [-4.718, 5.094, -8.594], [-6.291, 0.582, -7.719], [-3.146, 0.582, -7.721], [-3.146, 2.55, -7.72], [-6.291, 2.547, -7.716], [-6.29, 0.007, -5.891], [-6.291, 3.211, -5.907], [-3.145, 0.008, -5.891], [-3.146, 3.211, -5.909], [-1.573, 2.55, -4.994], [-1.573, 0.584, -4.994], [-4.718, 2.55, -4.994], [-4.718, 0.584, -4.994], [-4.718, 0.012, -3.178], [-4.718, 3.217, -3.178], [-1.573, 0.012, -3.178], [-1.573, 3.217, -3.178], [-6.291, 2.55, -2.27], [-6.291, 0.584, -2.27], [-3.145, 2.55, -2.27], [-3.145, 0.584, -2.27], [-3.145, 0.012, -0.454], [-3.145, 3.217, -0.454], [-6.291, 0.012, -0.454], [-6.291, 3.217, -0.454], [-4.718, 2.55, 0.454], [-4.718, 0.584, 0.454], [-1.573, 2.55, 0.454], [-1.573, 0.584, 0.454], [-1.573, 0.012, 2.27], [-1.573, 3.217, 2.27], [-4.718, 0.012, 2.27], [-4.718, 3.217, 2.27], [-3.145, 2.55, 3.178], [-3.145, 0.584, 3.178], [-6.291, 2.55, 3.178], [-6.291, 0.584, 3.178], [-6.291, 0.012, 4.994], [-6.291, 3.217, 4.994], [-3.145, 0.012, 4.994], [-3.145, 3.217, 4.994], [-1.572, 2.552, 5.897], [-1.573, 0.589, 5.902], [-4.718, 2.551, 5.896], [-4.719, 0.588, 5.898], [-4.718, 5.113, 7.704], [-1.572, 5.115, 7.709], [-4.718, 3.218, 7.727], [-1.572, 3.218, 7.73], [-6.286, 0.587, 8.608], [-3.15, 0.588, 8.608], [-6.289, 2.545, 8.615], [-3.146, 2.545, 8.615], [-0.017, 5.123, 10.427], [-3.128, 5.123, 10.426], [-6.288, 3.234, 10.468], [-3.146, 3.235, 10.467], [-1.573, 0.628, 11.235], [-4.719, 0.616, 11.257], [-1.572, 2.518, 11.327], [-4.717, 2.556, 11.348], [-4.717, 0.244, 13.411], [-1.575, 0.264, 13.505], [-3.168, 2.87, 13.718], [-6.276, 2.87, 13.718], [-6.326, 4.788, 15.958], [-3.108, 4.789, 15.961], [-1.574, 2.241, 16.012], [-4.721, 2.252, 16.102], [-3.123, 3.036, 18.403], [-1.571, 0.465, 18.405], [-0.025, 3.038, 18.403], [-4.717, 0.402, 18.352], [-3.158, 4.766, 20.763], [-6.278, 4.764, 20.763], [-4.72, 2.222, 20.764], [-1.573, 2.263, 20.766], [-3.126, 3.029, 23.128], [-1.572, 0.465, 23.121], [-0.024, 3.032, 23.131], [-4.718, 0.404, 23.168]]}, "structure_relaxed_in_r2scan": {"lattice_angstrom": [[0.0, 5.098, 0.0], [-6.291, 0.0, 0.0], [1.572, 2.457, 41.546]], "species": ["Ag", "Sn", "Ag", "Ag", "Ag", "Ag", "Ag", "Sn", "N", "N", "Al", "Al", "Ga", "Ga", "N", "N", "N", "N", "Al", "Al", "N", "N", "Ga", "Ga", "Al", "N", "Al", "N", "Ga", "N", "Ga", "N", "Al", "N", "Al", "N", "Ga", "N", "Ga", "N", "Al", "N", "Al", "N", "Ga", "N", "Ga", "N", "Al", "N", "Al", "N", "Ga", "N", "Ga", "N", "Al", "N", "Al", "N", "Ga", "N", "Ga", "N", "Al", "Al", "N", "N", "N", "N", "Ga", "Ga", "Al", "Al", "N", "N", "N", "N", "Ga", "Ga", "Sn", "Ag", "Ag", "Ag", "Ag", "Ag", "Sn", "Ag", "Ag", "Ag", "Ag", "Sn", "Ag", "Ag", "Ag", "Sn", "Ag", "Ag", "Ag", "Sn"], "cartesian_positions_angstrom": [[-6.291, 4.946, -16.222], [-3.146, 4.884, -16.083], [-4.67, 2.335, -15.995], [-1.621, 2.334, -15.995], [-1.538, 0.358, -13.75], [-4.753, 0.357, -13.75], [-3.146, 2.894, -13.547], [-6.291, 2.835, -13.517], [-6.291, 3.212, -11.348], [-3.146, 3.228, -11.288], [-3.146, 5.061, -11.296], [-6.291, 5.087, -11.313], [-1.584, 2.549, -10.469], [-4.707, 2.549, -10.469], [-1.569, 0.592, -10.43], [-4.722, 0.592, -10.43], [-1.566, 3.204, -8.628], [-4.725, 3.204, -8.628], [-1.572, 5.095, -8.609], [-4.719, 5.095, -8.609], [-6.291, 0.579, -7.712], [-3.146, 0.581, -7.715], [-3.145, 2.546, -7.728], [-6.291, 2.542, -7.719], [-6.291, 0.006, -5.898], [-6.291, 3.209, -5.9], [-3.145, 0.007, -5.899], [-3.145, 3.209, -5.906], [-1.573, 2.55, -4.994], [-1.573, 0.584, -4.994], [-4.718, 2.55, -4.994], [-4.718, 0.584, -4.994], [-4.718, 0.012, -3.178], [-4.718, 3.217, -3.178], [-1.573, 0.012, -3.178], [-1.573, 3.217, -3.178], [-6.291, 2.55, -2.27], [-6.291, 0.584, -2.27], [-3.145, 2.55, -2.27], [-3.145, 0.584, -2.27], [-3.145, 0.012, -0.454], [-3.145, 3.217, -0.454], [-6.291, 0.012, -0.454], [-6.291, 3.217, -0.454], [-4.718, 2.55, 0.454], [-4.718, 0.584, 0.454], [-1.573, 2.55, 0.454], [-1.573, 0.584, 0.454], [-1.573, 0.012, 2.27], [-1.573, 3.217, 2.27], [-4.718, 0.012, 2.27], [-4.718, 3.217, 2.27], [-3.145, 2.55, 3.178], [-3.145, 0.584, 3.178], [-6.291, 2.55, 3.178], [-6.291, 0.584, 3.178], [-6.291, 0.012, 4.994], [-6.291, 3.217, 4.994], [-3.145, 0.012, 4.994], [-3.145, 3.217, 4.994], [-1.573, 2.55, 5.907], [-1.573, 0.588, 5.895], [-4.718, 2.548, 5.905], [-4.718, 0.588, 5.89], [-4.718, 5.106, 7.705], [-1.573, 5.11, 7.713], [-4.718, 3.211, 7.723], [-1.573, 3.212, 7.727], [-6.284, 0.586, 8.596], [-3.152, 0.585, 8.597], [-6.29, 2.54, 8.633], [-3.147, 2.54, 8.633], [-0.011, 5.114, 10.423], [-3.134, 5.114, 10.423], [-6.287, 3.227, 10.462], [-3.149, 3.227, 10.462], [-1.573, 0.632, 11.191], [-4.718, 0.608, 11.263], [-1.573, 2.52, 11.365], [-4.718, 2.559, 11.392], [-4.718, 0.206, 13.428], [-1.573, 0.238, 13.452], [-3.175, 2.818, 13.739], [-6.262, 2.818, 13.739], [-6.342, 4.837, 15.927], [-3.095, 4.837, 15.927], [-1.573, 2.285, 16.059], [-4.719, 2.345, 16.18], [-3.096, 3.111, 18.432], [-1.573, 0.527, 18.364], [-0.05, 3.111, 18.432], [-4.719, 0.446, 18.327], [-3.142, 4.831, 20.75], [-6.295, 4.831, 20.75], [-4.719, 2.28, 20.752], [-1.573, 2.271, 20.752], [-3.093, 3.092, 23.074], [-1.573, 0.516, 23.134], [-0.054, 3.092, 23.074], [-4.719, 0.425, 23.164]]}}, {"contact_face": "(010)", "contact_strains_percent": [-1.6, -2.2], "area_angstrom2": 48.1, "formula": "Ag34Al27Ga27N54Sn13", "electron_barrier_eV": 1.81, "hole_barrier_eV": 2.37, "interface_energy_J_per_m2": 1.77, "rough_electron_barrier_at_the_opposite_face_eV": 1.67, "k_mesh": [6, 4, 1], "largest_force_eV_per_angstrom": 0.08, "relaxation_settled": true, "thickest_mixed_layer_angstrom": 0.0, "contact_atoms": 47, "contact_atoms_over_3.6_angstrom_from_the_semiconductors": 36, "structure_from_the_learned_potential": {"lattice_angstrom": [[0.0, 5.098, 0.0], [-9.436, 0.0, 0.0], [-1.389, -1.336, 43.731]], "species": ["Ag", "Ag", "Ag", "Ag", "Ag", "Ag", "Ag", "Sn", "Sn", "Ag", "Al", "N", "N", "Al", "N", "Al", "N", "N", "N", "Ga", "Ga", "Ga", "Al", "N", "Al", "N", "N", "Al", "N", "N", "N", "Ga", "Ga", "Ga", "Al", "N", "Al", "N", "Al", "N", "Ga", "N", "Ga", "N", "Ga", "N", "Al", "N", "Al", "N", "Al", "N", "Ga", "N", "Ga", "N", "Ga", "N", "Al", "N", "Al", "N", "Al", "N", "Ga", "N", "Ga", "N", "Ga", "N", "Al", "N", "Al", "N", "Al", "N", "Ga", "N", "Ga", "N", "Ga", "N", "Al", "N", "Al", "N", "Al", "N", "Ga", "N", "Ga", "N", "Ga", "N", "Al", "Al", "Al", "N", "N", "N", "N", "N", "N", "Ga", "Ga", "Ga", "Al", "Al", "Al", "N", "N", "N", "N", "N", "N", "Ga", "Ga", "Ga", "Sn", "Sn", "Sn", "Ag", "Ag", "Ag", "Ag", "Ag", "Ag", "Sn", "Sn", "Ag", "Ag", "Ag", "Ag", "Ag", "Ag", "Ag", "Ag", "Sn", "Sn", "Ag", "Ag", "Ag", "Ag", "Sn", "Sn", "Ag", "Ag", "Ag", "Ag", "Ag", "Ag", "Ag", "Ag", "Sn", "Sn"], "cartesian_positions_angstrom": [[-5.701, 1.774, -15.951], [-1.083, 1.965, -15.873], [-3.383, 3.758, -15.761], [-8.137, 3.468, -15.749], [-0.941, 4.735, -14.26], [-7.57, 0.38, -13.85], [-4.704, 0.176, -13.731], [-6.335, 2.933, -13.47], [-3.01, 2.338, -13.396], [-0.101, 2.197, -13.305], [-9.422, 5.071, -11.342], [-3.137, 3.204, -11.373], [-9.434, 3.226, -11.318], [-3.161, 5.07, -11.307], [-6.291, 3.199, -11.315], [-6.297, 5.066, -11.251], [-1.579, 0.584, -10.481], [-7.863, 0.585, -10.437], [-4.723, 0.582, -10.429], [-1.553, 2.551, -10.453], [-7.889, 2.542, -10.448], [-4.705, 2.539, -10.447], [-1.571, 5.095, -8.619], [-1.58, 3.204, -8.636], [-7.868, 5.091, -8.594], [-4.714, 3.204, -8.639], [-7.859, 3.202, -8.628], [-4.716, 5.092, -8.583], [-0.006, 0.581, -7.726], [-3.141, 0.58, -7.724], [-6.292, 0.578, -7.718], [-0.003, 2.547, -7.715], [-6.291, 2.542, -7.712], [-3.142, 2.543, -7.711], [-6.291, 0.007, -5.887], [-6.29, 3.212, -5.908], [-3.143, 0.008, -5.89], [-3.147, 3.212, -5.908], [-9.437, 0.008, -5.892], [-9.437, 3.212, -5.909], [-7.864, 2.55, -4.994], [-7.864, 0.584, -4.994], [-4.718, 2.55, -4.994], [-4.718, 0.584, -4.994], [-1.573, 2.55, -4.994], [-1.573, 0.584, -4.994], [-4.718, 0.012, -3.178], [-4.718, 3.217, -3.178], [-1.573, 0.012, -3.178], [-1.573, 3.217, -3.178], [-7.864, 0.012, -3.178], [-7.864, 3.217, -3.178], [-6.291, 2.55, -2.27], [-6.291, 0.584, -2.27], [-3.145, 2.55, -2.27], [-3.145, 0.584, -2.27], [-9.436, 2.55, -2.27], [-9.436, 0.584, -2.27], [-3.145, 0.012, -0.454], [-3.145, 3.217, -0.454], [-9.436, 0.012, -0.454], [-9.436, 3.217, -0.454], [-6.291, 0.012, -0.454], [-6.291, 3.217, -0.454], [-4.718, 2.55, 0.454], [-4.718, 0.584, 0.454], [-1.573, 2.55, 0.454], [-1.573, 0.584, 0.454], [-7.864, 2.55, 0.454], [-7.864, 0.584, 0.454], [-1.573, 0.012, 2.27], [-1.573, 3.217, 2.27], [-7.864, 0.012, 2.27], [-7.864, 3.217, 2.27], [-4.718, 0.012, 2.27], [-4.718, 3.217, 2.27], [-3.145, 2.55, 3.178], [-3.145, 0.584, 3.178], [-9.436, 2.55, 3.178], [-9.436, 0.584, 3.178], [-6.291, 2.55, 3.178], [-6.291, 0.584, 3.178], [-9.436, 0.012, 4.994], [-9.436, 3.217, 4.994], [-6.291, 0.012, 4.994], [-6.291, 3.217, 4.994], [-3.145, 0.012, 4.994], [-3.145, 3.217, 4.994], [-1.573, 2.553, 5.897], [-1.576, 0.589, 5.9], [-7.862, 2.553, 5.898], [-7.861, 0.589, 5.901], [-4.718, 2.552, 5.893], [-4.719, 0.589, 5.9], [-1.581, 5.111, 7.7], [-4.718, 5.11, 7.7], [-7.854, 5.11, 7.7], [-4.719, 3.218, 7.723], [-1.576, 3.217, 7.736], [-7.859, 3.216, 7.739], [-0.0, 0.587, 8.584], [-3.155, 0.588, 8.618], [-6.282, 0.587, 8.62], [-0.0, 2.546, 8.622], [-3.154, 2.55, 8.623], [-6.281, 2.549, 8.627], [-0.001, 5.103, 10.358], [-3.171, 5.114, 10.418], [-6.264, 5.112, 10.419], [-3.168, 3.224, 10.47], [-6.267, 3.222, 10.479], [-0.001, 3.215, 10.49], [-1.571, 0.615, 11.21], [-7.867, 0.61, 11.209], [-4.719, 0.61, 11.352], [-1.596, 2.558, 11.376], [-7.845, 2.555, 11.378], [-4.713, 2.538, 11.422], [-8.027, 5.036, 13.256], [-1.403, 5.036, 13.26], [-4.732, 4.807, 13.476], [-2.434, 2.596, 13.935], [-7.119, 2.577, 13.962], [-4.771, 1.963, 15.461], [-0.069, 2.023, 15.63], [-2.482, 0.36, 15.764], [-7.087, 0.382, 15.812], [-7.104, 2.942, 17.046], [-2.457, 2.927, 17.043], [-0.07, 4.638, 17.156], [-4.776, 4.657, 17.258], [-4.78, 2.14, 18.697], [-0.059, 2.147, 18.662], [-7.147, 0.47, 18.734], [-2.411, 0.467, 18.717], [-7.139, 2.996, 20.204], [-2.414, 2.992, 20.194], [-4.775, 4.768, 20.294], [-0.063, 4.769, 20.259], [-7.141, 0.484, 21.784], [-2.416, 0.486, 21.788], [-4.777, 2.199, 21.801], [-0.061, 2.196, 21.781], [-7.143, 2.999, 23.326], [-2.414, 3.003, 23.326], [-4.772, 4.784, 23.381], [-0.065, 4.774, 23.361], [-4.784, 2.23, 24.901], [-0.055, 2.191, 24.898], [-7.146, 0.489, 24.841], [-2.407, 0.525, 24.865], [-7.161, 2.991, 26.457], [-2.406, 3.09, 26.426], [-4.762, 4.842, 26.456], [-0.077, 4.75, 26.521]]}, "structure_relaxed_in_r2scan": {"lattice_angstrom": [[0.0, 5.098, 0.0], [-9.436, 0.0, 0.0], [-1.426, -1.408, 43.803]], "species": ["Ag", "Ag", "Ag", "Ag", "Ag", "Ag", "Ag", "Sn", "Sn", "Ag", "Al", "N", "N", "Al", "N", "Al", "N", "N", "N", "Ga", "Ga", "Ga", "Al", "N", "Al", "N", "N", "Al", "N", "N", "N", "Ga", "Ga", "Ga", "Al", "N", "Al", "N", "Al", "N", "Ga", "N", "Ga", "N", "Ga", "N", "Al", "N", "Al", "N", "Al", "N", "Ga", "N", "Ga", "N", "Ga", "N", "Al", "N", "Al", "N", "Al", "N", "Ga", "N", "Ga", "N", "Ga", "N", "Al", "N", "Al", "N", "Al", "N", "Ga", "N", "Ga", "N", "Ga", "N", "Al", "N", "Al", "N", "Al", "N", "Ga", "N", "Ga", "N", "Ga", "N", "Al", "Al", "Al", "N", "N", "N", "N", "N", "N", "Ga", "Ga", "Ga", "Al", "Al", "Al", "N", "N", "N", "N", "N", "N", "Ga", "Ga", "Ga", "Sn", "Sn", "Sn", "Ag", "Ag", "Ag", "Ag", "Ag", "Ag", "Sn", "Sn", "Ag", "Ag", "Ag", "Ag", "Ag", "Ag", "Ag", "Ag", "Sn", "Sn", "Ag", "Ag", "Ag", "Ag", "Sn", "Sn", "Ag", "Ag", "Ag", "Ag", "Ag", "Ag", "Ag", "Ag", "Sn", "Sn"], "cartesian_positions_angstrom": [[-5.656, 1.823, -15.997], [-1.076, 1.996, -15.882], [-3.367, 3.802, -15.804], [-8.093, 3.5, -15.806], [-0.875, 4.73, -14.295], [-7.543, 0.369, -13.814], [-4.69, 0.202, -13.723], [-6.292, 2.923, -13.478], [-3.011, 2.397, -13.408], [-0.098, 2.184, -13.291], [-9.426, 5.086, -11.372], [-3.137, 3.227, -11.351], [-9.432, 3.244, -11.296], [-3.174, 5.094, -11.32], [-6.292, 3.208, -11.299], [-6.302, 5.08, -11.28], [-1.584, 0.596, -10.473], [-7.87, 0.593, -10.427], [-4.73, 0.595, -10.414], [-1.552, 2.567, -10.458], [-7.887, 2.55, -10.451], [-4.708, 2.552, -10.448], [-1.574, 5.104, -8.636], [-1.58, 3.212, -8.62], [-7.871, 5.099, -8.611], [-4.715, 3.211, -8.622], [-7.86, 3.209, -8.612], [-4.721, 5.101, -8.596], [-0.008, 0.586, -7.72], [-3.143, 0.585, -7.717], [-6.295, 0.582, -7.709], [-0.003, 2.551, -7.721], [-6.292, 2.546, -7.718], [-3.144, 2.548, -7.716], [-6.292, 0.007, -5.896], [-6.289, 3.211, -5.899], [-3.143, 0.008, -5.9], [-3.146, 3.212, -5.899], [-9.438, 0.009, -5.903], [-9.437, 3.211, -5.9], [-7.864, 2.55, -4.994], [-7.864, 0.584, -4.994], [-4.718, 2.55, -4.994], [-4.718, 0.584, -4.994], [-1.573, 2.55, -4.994], [-1.573, 0.584, -4.994], [-4.718, 0.012, -3.178], [-4.718, 3.217, -3.178], [-1.573, 0.012, -3.178], [-1.573, 3.217, -3.178], [-7.864, 0.012, -3.178], [-7.864, 3.217, -3.178], [-6.291, 2.55, -2.27], [-6.291, 0.584, -2.27], [-3.145, 2.55, -2.27], [-3.145, 0.584, -2.27], [-9.436, 2.55, -2.27], [-9.436, 0.584, -2.27], [-3.145, 0.012, -0.454], [-3.145, 3.217, -0.454], [-9.436, 0.012, -0.454], [-9.436, 3.217, -0.454], [-6.291, 0.012, -0.454], [-6.291, 3.217, -0.454], [-4.718, 2.55, 0.454], [-4.718, 0.584, 0.454], [-1.573, 2.55, 0.454], [-1.573, 0.584, 0.454], [-7.864, 2.55, 0.454], [-7.864, 0.584, 0.454], [-1.573, 0.012, 2.27], [-1.573, 3.217, 2.27], [-7.864, 0.012, 2.27], [-7.864, 3.217, 2.27], [-4.718, 0.012, 2.27], [-4.718, 3.217, 2.27], [-3.145, 2.55, 3.178], [-3.145, 0.584, 3.178], [-9.436, 2.55, 3.178], [-9.436, 0.584, 3.178], [-6.291, 2.55, 3.178], [-6.291, 0.584, 3.178], [-9.436, 0.012, 4.994], [-9.436, 3.217, 4.994], [-6.291, 0.012, 4.994], [-6.291, 3.217, 4.994], [-3.145, 0.012, 4.994], [-3.145, 3.217, 4.994], [-1.573, 2.552, 5.909], [-1.576, 0.59, 5.89], [-7.863, 2.553, 5.91], [-7.861, 0.59, 5.891], [-4.718, 2.551, 5.903], [-4.718, 0.59, 5.887], [-1.584, 5.114, 7.702], [-4.718, 5.112, 7.697], [-7.854, 5.114, 7.703], [-4.719, 3.219, 7.715], [-1.574, 3.218, 7.73], [-7.863, 3.217, 7.732], [-0.001, 0.596, 8.564], [-3.159, 0.596, 8.598], [-6.278, 0.595, 8.598], [-0.001, 2.552, 8.649], [-3.154, 2.556, 8.64], [-6.283, 2.555, 8.643], [-0.002, 5.112, 10.352], [-3.172, 5.124, 10.413], [-6.265, 5.123, 10.412], [-3.165, 3.235, 10.455], [-6.272, 3.233, 10.461], [-0.002, 3.226, 10.49], [-1.573, 0.632, 11.174], [-7.866, 0.629, 11.168], [-4.719, 0.629, 11.35], [-1.601, 2.578, 11.415], [-7.84, 2.577, 11.418], [-4.716, 2.583, 11.465], [-8.01, 5.102, 13.234], [-1.426, 5.1, 13.242], [-4.724, 4.752, 13.418], [-2.329, 2.628, 13.993], [-7.204, 2.622, 14.015], [-4.771, 1.984, 15.539], [-0.065, 2.018, 15.733], [-2.473, 0.331, 15.77], [-7.086, 0.349, 15.807], [-7.097, 2.918, 17.075], [-2.459, 2.909, 17.073], [-0.065, 4.622, 17.224], [-4.773, 4.623, 17.273], [-4.78, 2.104, 18.702], [-0.056, 2.117, 18.712], [-7.136, 0.45, 18.739], [-2.422, 0.455, 18.723], [-7.142, 2.991, 20.227], [-2.416, 2.995, 20.209], [-4.774, 4.757, 20.34], [-0.065, 4.773, 20.301], [-7.142, 0.501, 21.796], [-2.414, 0.5, 21.786], [-4.779, 2.2, 21.817], [-0.063, 2.215, 21.821], [-7.135, 3.014, 23.389], [-2.42, 3.004, 23.38], [-4.76, 4.794, 23.4], [-0.066, 4.8, 23.378], [-4.768, 2.203, 24.953], [-0.059, 2.198, 24.937], [-7.146, 0.505, 24.882], [-2.395, 0.516, 24.921], [-7.163, 2.976, 26.507], [-2.402, 3.055, 26.494], [-4.766, 4.787, 26.464], [-0.071, 4.72, 26.52]]}}, {"contact_face": "(001)", "contact_strains_percent": [6.3, 4.4], "area_angstrom2": 32.1, "formula": "Ag18Al18Ga18N36Sn6", "electron_barrier_eV": 2.29, "hole_barrier_eV": 1.89, "interface_energy_J_per_m2": 1.59, "rough_electron_barrier_at_the_opposite_face_eV": 1.96, "k_mesh": [6, 4, 1], "largest_force_eV_per_angstrom": 0.064, "relaxation_settled": true, "thickest_mixed_layer_angstrom": 0.0, "contact_atoms": 24, "contact_atoms_over_3.6_angstrom_from_the_semiconductors": 16, "structure_from_the_learned_potential": {"lattice_angstrom": [[0.0, 5.098, 0.0], [-6.291, 0.0, 0.0], [1.569, -0.081, 39.494]], "species": ["Sn", "Ag", "Ag", "Ag", "Ag", "Ag", "Ag", "Sn", "N", "Al", "Al", "N", "N", "N", "Ga", "Ga", "Al", "Al", "N", "N", "N", "N", "Ga", "Ga", "Al", "N", "Al", "N", "Ga", "N", "Ga", "N", "Al", "N", "Al", "N", "Ga", "N", "Ga", "N", "Al", "N", "Al", "N", "Ga", "N", "Ga", "N", "Al", "N", "Al", "N", "Ga", "N", "Ga", "N", "Al", "N", "Al", "N", "Ga", "N", "Ga", "N", "Al", "Al", "N", "N", "N", "N", "Ga", "Ga", "Al", "Al", "N", "N", "N", "N", "Ga", "Ga", "Sn", "Ag", "Ag", "Ag", "Ag", "Ag", "Ag", "Sn", "Ag", "Sn", "Ag", "Ag", "Ag", "Ag", "Sn", "Ag"], "cartesian_positions_angstrom": [[-3.144, 0.422, -16.331], [0.002, 0.373, -16.449], [-4.71, 2.977, -15.8], [-1.579, 2.973, -15.797], [-1.583, 0.214, -13.891], [-4.71, 0.209, -13.886], [-3.146, 2.69, -13.463], [-6.288, 2.585, -13.417], [-6.292, 3.213, -11.347], [-6.291, 5.084, -11.311], [-3.146, 5.06, -11.282], [-3.146, 3.227, -11.286], [-1.566, 0.593, -10.452], [-4.726, 0.593, -10.452], [-1.587, 2.55, -10.45], [-4.705, 2.551, -10.45], [-1.57, 5.095, -8.602], [-4.72, 5.096, -8.602], [-4.726, 3.207, -8.631], [-1.566, 3.207, -8.631], [-3.146, 0.582, -7.727], [-0.0, 0.582, -7.721], [-3.146, 2.55, -7.719], [-0.0, 2.547, -7.709], [-6.29, 0.008, -5.892], [-6.291, 3.212, -5.904], [-3.145, 0.008, -5.895], [-3.146, 3.211, -5.91], [-1.573, 2.55, -4.994], [-1.573, 0.584, -4.994], [-4.718, 2.55, -4.994], [-4.718, 0.584, -4.994], [-4.718, 0.012, -3.178], [-4.718, 3.217, -3.178], [-1.573, 0.012, -3.178], [-1.573, 3.217, -3.178], [-6.291, 2.55, -2.27], [-6.291, 0.584, -2.27], [-3.145, 2.55, -2.27], [-3.145, 0.584, -2.27], [-3.145, 0.012, -0.454], [-3.145, 3.217, -0.454], [-6.291, 0.012, -0.454], [-6.291, 3.217, -0.454], [-4.718, 2.55, 0.454], [-4.718, 0.584, 0.454], [-1.573, 2.55, 0.454], [-1.573, 0.584, 0.454], [-1.573, 0.012, 2.27], [-1.573, 3.217, 2.27], [-4.718, 0.012, 2.27], [-4.718, 3.217, 2.27], [-3.145, 2.55, 3.178], [-3.145, 0.584, 3.178], [-6.291, 2.55, 3.178], [-6.291, 0.584, 3.178], [-6.291, 0.012, 4.994], [-6.291, 3.217, 4.994], [-3.145, 0.012, 4.994], [-3.145, 3.217, 4.994], [-1.572, 2.552, 5.898], [-1.573, 0.589, 5.896], [-4.718, 2.553, 5.901], [-4.718, 0.589, 5.902], [-1.572, 5.113, 7.698], [-4.717, 5.115, 7.707], [-1.572, 3.219, 7.728], [-4.718, 3.218, 7.736], [-3.138, 0.589, 8.602], [-0.007, 0.59, 8.602], [-0.003, 2.548, 8.624], [-3.141, 2.548, 8.624], [-6.276, 5.124, 10.412], [-3.159, 5.124, 10.413], [-0.006, 3.235, 10.477], [-3.137, 3.235, 10.478], [-4.719, 0.641, 11.2], [-1.573, 0.621, 11.262], [-4.717, 2.527, 11.337], [-1.571, 2.561, 11.386], [-1.571, 5.151, 13.35], [-4.719, 0.107, 13.382], [-3.147, 2.742, 13.88], [-6.295, 2.74, 13.88], [-3.166, 0.335, 15.738], [0.022, 0.339, 15.738], [-1.573, 2.836, 16.415], [-4.718, 2.885, 16.305], [-4.719, 0.272, 18.193], [-1.574, 0.268, 18.194], [-3.154, 2.812, 18.843], [0.006, 2.81, 18.842], [-3.136, 0.26, 20.614], [-6.303, 0.264, 20.614], [-4.72, 2.816, 21.249], [-1.573, 2.822, 21.261]]}, "structure_relaxed_in_r2scan": {"lattice_angstrom": [[0.0, 5.098, 0.0], [-6.291, 0.0, 0.0], [1.571, -0.098, 39.473]], "species": ["Sn", "Ag", "Ag", "Ag", "Ag", "Ag", "Ag", "Sn", "N", "Al", "Al", "N", "N", "N", "Ga", "Ga", "Al", "Al", "N", "N", "N", "N", "Ga", "Ga", "Al", "N", "Al", "N", "Ga", "N", "Ga", "N", "Al", "N", "Al", "N", "Ga", "N", "Ga", "N", "Al", "N", "Al", "N", "Ga", "N", "Ga", "N", "Al", "N", "Al", "N", "Ga", "N", "Ga", "N", "Al", "N", "Al", "N", "Ga", "N", "Ga", "N", "Al", "Al", "N", "N", "N", "N", "Ga", "Ga", "Al", "Al", "N", "N", "N", "N", "Ga", "Ga", "Sn", "Ag", "Ag", "Ag", "Ag", "Ag", "Ag", "Sn", "Ag", "Sn", "Ag", "Ag", "Ag", "Ag", "Sn", "Ag"], "cartesian_positions_angstrom": [[-3.145, 0.435, -16.436], [0.0, 0.388, -16.463], [-4.655, 2.999, -15.776], [-1.635, 2.999, -15.776], [-1.599, 0.276, -13.871], [-4.691, 0.276, -13.871], [-3.145, 2.798, -13.43], [-6.291, 2.671, -13.474], [-6.291, 3.214, -11.357], [-6.291, 5.089, -11.333], [-3.145, 5.07, -11.316], [-3.145, 3.239, -11.237], [-1.564, 0.594, -10.442], [-4.727, 0.594, -10.442], [-1.58, 2.55, -10.454], [-4.711, 2.55, -10.454], [-1.57, 5.098, -8.617], [-4.721, 5.098, -8.617], [-4.73, 3.207, -8.619], [-1.561, 3.207, -8.619], [-3.145, 0.582, -7.721], [-0.0, 0.581, -7.714], [-3.145, 2.549, -7.728], [0.0, 2.543, -7.71], [-6.291, 0.006, -5.898], [-6.291, 3.21, -5.896], [-3.145, 0.008, -5.902], [-3.145, 3.21, -5.906], [-1.573, 2.55, -4.994], [-1.573, 0.584, -4.994], [-4.718, 2.55, -4.994], [-4.718, 0.584, -4.994], [-4.718, 0.012, -3.178], [-4.718, 3.217, -3.178], [-1.573, 0.012, -3.178], [-1.573, 3.217, -3.178], [-6.291, 2.55, -2.27], [-6.291, 0.584, -2.27], [-3.145, 2.55, -2.27], [-3.145, 0.584, -2.27], [-3.145, 0.012, -0.454], [-3.145, 3.217, -0.454], [-6.291, 0.012, -0.454], [-6.291, 3.217, -0.454], [-4.718, 2.55, 0.454], [-4.718, 0.584, 0.454], [-1.573, 2.55, 0.454], [-1.573, 0.584, 0.454], [-1.573, 0.012, 2.27], [-1.573, 3.217, 2.27], [-4.718, 0.012, 2.27], [-4.718, 3.217, 2.27], [-3.145, 2.55, 3.178], [-3.145, 0.584, 3.178], [-6.291, 2.55, 3.178], [-6.291, 0.584, 3.178], [-6.291, 0.012, 4.994], [-6.291, 3.217, 4.994], [-3.145, 0.012, 4.994], [-3.145, 3.217, 4.994], [-1.573, 2.55, 5.906], [-1.573, 0.59, 5.886], [-4.718, 2.552, 5.91], [-4.718, 0.59, 5.895], [-1.573, 5.111, 7.698], [-4.718, 5.116, 7.713], [-1.573, 3.216, 7.725], [-4.718, 3.218, 7.733], [-3.134, 0.594, 8.589], [-0.012, 0.594, 8.589], [-0.003, 2.55, 8.643], [-3.143, 2.55, 8.643], [-6.282, 5.126, 10.41], [-3.154, 5.126, 10.41], [-0.009, 3.239, 10.474], [-3.137, 3.239, 10.474], [-4.718, 0.658, 11.144], [-1.573, 0.625, 11.268], [-4.718, 2.542, 11.388], [-1.573, 2.573, 11.418], [-1.573, 5.193, 13.385], [-4.719, 0.166, 13.333], [-3.164, 2.77, 13.858], [-6.274, 2.77, 13.858], [-3.216, 0.343, 15.698], [0.069, 0.343, 15.698], [-1.574, 2.84, 16.405], [-4.719, 2.88, 16.379], [-4.719, 0.282, 18.159], [-1.574, 0.266, 18.115], [-3.16, 2.814, 18.876], [0.013, 2.815, 18.876], [-3.13, 0.265, 20.537], [-6.308, 0.265, 20.537], [-4.719, 2.812, 21.294], [-1.574, 2.834, 21.252]]}}, {"contact_face": "(100)", "contact_strains_percent": [4.5, -2.3], "area_angstrom2": 64.1, "formula": "Ag42Al36Ga36N72Sn14", "electron_barrier_eV": 2.17, "hole_barrier_eV": 2.02, "interface_energy_J_per_m2": 1.71, "rough_electron_barrier_at_the_opposite_face_eV": 1.91, "k_mesh": [4, 4, 1], "largest_force_eV_per_angstrom": 0.091, "relaxation_settled": true, "thickest_mixed_layer_angstrom": 0.0, "contact_atoms": 56, "contact_atoms_over_3.6_angstrom_from_the_semiconductors": 40, "structure_from_the_learned_potential": {"lattice_angstrom": [[3.145, 5.098, 0.0], [-9.436, 5.098, 0.0], [3.142, -0.062, 41.573]], "species": ["Sn", "Ag", "Ag", "Ag", "Ag", "Ag", "Ag", "Sn", "Sn", "Ag", "Ag", "Ag", "Ag", "Ag", "Ag", "Sn", "N", "N", "N", "N", "Al", "Al", "Al", "Al", "Ga", "Ga", "Ga", "N", "N", "N", "Ga", "N", "N", "N", "N", "N", "Al", "Al", "Al", "Al", "N", "N", "N", "N", "Ga", "Ga", "Ga", "Ga", "Al", "N", "Al", "N", "Al", "N", "Al", "N", "Ga", "N", "Ga", "N", "Ga", "N", "Ga", "N", "Al", "N", "Al", "N", "Al", "N", "Al", "N", "Ga", "N", "Ga", "N", "Ga", "N", "Ga", "N", "Al", "N", "Al", "N", "Al", "N", "Al", "N", "Ga", "N", "Ga", "N", "Ga", "N", "Ga", "N", "Al", "N", "Al", "N", "Al", "N", "Al", "N", "Ga", "N", "Ga", "N", "Ga", "N", "Ga", "N", "Al", "N", "Al", "N", "Al", "N", "Al", "N", "Ga", "N", "Ga", "N", "Ga", "N", "Ga", "N", "Al", "Al", "Al", "Al", "N", "N", "N", "N", "N", "N", "N", "N", "Ga", "Ga", "Ga", "Ga", "Al", "Al", "Al", "N", "Al", "N", "N", "N", "N", "N", "N", "N", "Ga", "Ga", "Ga", "Ga", "Sn", "Ag", "Ag", "Ag", "Ag", "Ag", "Ag", "Sn", "Sn", "Ag", "Ag", "Ag", "Ag", "Ag", "Ag", "Sn", "Ag", "Ag", "Ag", "Ag", "Ag", "Ag", "Sn", "Sn", "Ag", "Ag", "Ag", "Ag", "Ag", "Ag", "Sn", "Sn", "Ag", "Ag", "Ag", "Ag", "Ag", "Ag", "Sn", "Sn"], "cartesian_positions_angstrom": [[-3.101, 4.846, -16.061], [-6.304, 4.723, -16.088], [-6.255, 9.856, -16.064], [0.022, 4.788, -16.056], [-1.423, 7.373, -16.044], [-4.803, 7.338, -16.013], [-1.569, 2.283, -16.0], [-7.854, 7.362, -15.969], [1.598, 5.602, -13.763], [-7.789, 5.47, -13.735], [-1.506, 5.577, -13.719], [-4.818, 5.497, -13.72], [-3.145, 3.072, -13.612], [0.015, 2.991, -13.602], [-6.256, 8.004, -13.585], [-3.149, 7.942, -13.472], [-0.005, 3.217, -11.332], [-3.145, 3.219, -11.333], [-6.29, 8.316, -11.329], [-3.147, 8.32, -11.326], [-6.29, 5.09, -11.274], [-3.142, 5.046, -11.254], [-6.308, 10.148, -11.234], [0.012, 5.046, -11.229], [-7.869, 7.656, -10.493], [-1.572, 2.554, -10.486], [-1.553, 7.65, -10.47], [-7.867, 5.693, -10.451], [-1.574, 5.697, -10.447], [-4.715, 5.697, -10.444], [-4.737, 7.655, -10.463], [1.57, 5.696, -10.403], [-1.575, 3.207, -8.639], [1.571, 3.201, -8.639], [-4.721, 3.207, -8.64], [-4.714, 8.308, -8.636], [-1.573, 5.092, -8.592], [-4.717, 5.095, -8.593], [-7.863, 5.1, -8.595], [1.572, 5.09, -8.58], [-6.289, 5.682, -7.722], [-3.146, 5.681, -7.72], [0.002, 0.581, -7.714], [-0.004, 5.68, -7.714], [-0.002, 2.549, -7.724], [-3.143, 2.549, -7.722], [-6.293, 7.65, -7.722], [-3.145, 7.647, -7.719], [-3.145, 5.105, -5.892], [-3.146, 3.211, -5.908], [-0.0, 5.104, -5.89], [-0.0, 3.21, -5.908], [-6.29, 5.106, -5.893], [-3.145, 8.309, -5.907], [0.002, 0.007, -5.89], [-6.291, 8.308, -5.907], [-4.718, 2.55, -4.994], [-1.573, 5.681, -4.994], [-1.573, 2.55, -4.994], [1.573, 5.681, -4.994], [-4.718, 7.647, -4.994], [-4.718, 5.681, -4.994], [1.573, 2.55, -4.994], [-7.864, 5.681, -4.994], [-1.573, 5.109, -3.178], [-1.573, 3.217, -3.178], [1.573, 5.109, -3.178], [1.573, 3.217, -3.178], [-4.718, 5.109, -3.178], [-4.718, 3.217, -3.178], [-7.864, 5.109, -3.178], [-4.718, 8.314, -3.178], [-3.145, 2.55, -2.27], [0.0, 5.681, -2.27], [0.0, 2.55, -2.27], [0.0, 0.584, -2.27], [-3.145, 7.647, -2.27], [-3.145, 5.681, -2.27], [-6.291, 7.647, -2.27], [-6.291, 5.681, -2.27], [0.0, 5.109, -0.454], [0.0, 3.217, -0.454], [0.0, 0.012, -0.454], [-6.291, 8.314, -0.454], [-3.145, 5.109, -0.454], [-3.145, 3.217, -0.454], [-6.291, 5.109, -0.454], [-3.145, 8.314, -0.454], [-1.573, 2.55, 0.454], [1.573, 5.681, 0.454], [1.573, 2.55, 0.454], [-7.864, 5.681, 0.454], [-4.718, 2.55, 0.454], [-1.573, 5.681, 0.454], [-4.718, 7.647, 0.454], [-4.718, 5.681, 0.454], [1.573, 5.109, 2.27], [1.573, 3.217, 2.27], [-7.864, 5.109, 2.27], [-4.718, 8.314, 2.27], [-1.573, 5.109, 2.27], [-1.573, 3.217, 2.27], [-4.718, 5.109, 2.27], [-4.718, 3.217, 2.27], [0.0, 2.55, 3.178], [0.0, 0.584, 3.178], [-6.291, 7.647, 3.178], [-6.291, 5.681, 3.178], [-3.145, 2.55, 3.178], [0.0, 5.681, 3.178], [-3.145, 7.647, 3.178], [-3.145, 5.681, 3.178], [0.0, 0.012, 4.994], [-6.291, 8.314, 4.994], [-6.291, 5.109, 4.994], [-3.145, 8.314, 4.994], [0.0, 5.109, 4.994], [0.0, 3.217, 4.994], [-3.145, 5.109, 4.994], [-3.145, 3.217, 4.994], [1.573, 2.553, 5.898], [-7.864, 5.687, 5.898], [-4.718, 7.648, 5.897], [-4.719, 5.686, 5.9], [-1.571, 2.551, 5.896], [1.573, 5.685, 5.9], [-4.719, 2.55, 5.896], [-1.573, 5.685, 5.9], [-7.862, 5.114, 7.706], [-4.716, 5.115, 7.71], [1.572, 5.117, 7.711], [-1.573, 5.114, 7.712], [-1.569, 3.217, 7.724], [-4.722, 3.219, 7.723], [1.575, 3.221, 7.729], [-4.72, 8.317, 7.728], [0.005, 0.591, 8.608], [-3.147, 5.687, 8.608], [-6.294, 5.686, 8.61], [-0.001, 5.681, 8.611], [-3.145, 2.541, 8.6], [-3.147, 7.639, 8.61], [0.004, 2.549, 8.616], [-6.29, 7.643, 8.615], [-6.305, 10.223, 10.425], [-6.274, 5.126, 10.43], [-3.145, 5.127, 10.447], [-3.145, 3.24, 10.434], [-0.002, 5.125, 10.454], [-6.287, 8.333, 10.469], [-3.147, 8.338, 10.471], [0.002, 3.232, 10.477], [1.576, 5.716, 11.245], [-7.864, 5.719, 11.252], [-4.72, 5.72, 11.249], [-1.576, 5.718, 11.248], [-1.563, 7.603, 11.271], [-1.584, 2.506, 11.28], [-4.715, 7.602, 11.312], [-7.859, 7.665, 11.358], [-7.87, 5.326, 13.399], [1.612, 5.38, 13.515], [-1.565, 5.441, 13.527], [-4.73, 5.5, 13.54], [-3.103, 8.034, 13.716], [0.072, 2.86, 13.728], [-6.382, 7.968, 13.724], [-3.128, 2.969, 13.78], [0.005, 4.774, 15.93], [-3.145, 4.789, 15.969], [-6.382, 9.834, 15.973], [-6.14, 4.766, 16.002], [-1.566, 7.276, 16.048], [-1.518, 2.154, 16.059], [-7.881, 7.212, 16.072], [-4.69, 7.332, 16.039], [-3.077, 8.093, 18.398], [1.604, 5.526, 18.399], [-4.653, 5.572, 18.401], [0.019, 3.007, 18.396], [-1.614, 5.538, 18.394], [-6.35, 8.079, 18.414], [-3.14, 2.989, 18.413], [-7.879, 5.477, 18.361], [-3.163, 4.706, 20.796], [-7.879, 7.257, 20.752], [-1.602, 7.279, 20.782], [-6.319, 9.829, 20.766], [-6.216, 4.732, 20.758], [-1.498, 2.185, 20.793], [-4.691, 7.302, 20.783], [0.029, 4.758, 20.768], [-3.119, 8.073, 23.149], [1.65, 5.541, 23.153], [-4.705, 5.545, 23.158], [0.069, 3.028, 23.145], [-1.636, 5.524, 23.137], [-6.329, 8.087, 23.157], [-3.164, 2.928, 23.184], [-7.859, 5.536, 23.132]]}, "structure_relaxed_in_r2scan": {"lattice_angstrom": [[3.145, 5.098, 0.0], [-9.436, 5.098, 0.0], [3.123, -0.072, 41.615]], "species": ["Sn", "Ag", "Ag", "Ag", "Ag", "Ag", "Ag", "Sn", "Sn", "Ag", "Ag", "Ag", "Ag", "Ag", "Ag", "Sn", "N", "N", "N", "N", "Al", "Al", "Al", "Al", "Ga", "Ga", "Ga", "N", "N", "N", "Ga", "N", "N", "N", "N", "N", "Al", "Al", "Al", "Al", "N", "N", "N", "N", "Ga", "Ga", "Ga", "Ga", "Al", "N", "Al", "N", "Al", "N", "Al", "N", "Ga", "N", "Ga", "N", "Ga", "N", "Ga", "N", "Al", "N", "Al", "N", "Al", "N", "Al", "N", "Ga", "N", "Ga", "N", "Ga", "N", "Ga", "N", "Al", "N", "Al", "N", "Al", "N", "Al", "N", "Ga", "N", "Ga", "N", "Ga", "N", "Ga", "N", "Al", "N", "Al", "N", "Al", "N", "Al", "N", "Ga", "N", "Ga", "N", "Ga", "N", "Ga", "N", "Al", "N", "Al", "N", "Al", "N", "Al", "N", "Ga", "N", "Ga", "N", "Ga", "N", "Ga", "N", "Al", "Al", "Al", "Al", "N", "N", "N", "N", "N", "N", "N", "N", "Ga", "Ga", "Ga", "Ga", "Al", "Al", "Al", "N", "Al", "N", "N", "N", "N", "N", "N", "N", "Ga", "Ga", "Ga", "Ga", "Sn", "Ag", "Ag", "Ag", "Ag", "Ag", "Ag", "Sn", "Sn", "Ag", "Ag", "Ag", "Ag", "Ag", "Ag", "Sn", "Ag", "Ag", "Ag", "Ag", "Ag", "Ag", "Sn", "Sn", "Ag", "Ag", "Ag", "Ag", "Ag", "Ag", "Sn", "Sn", "Ag", "Ag", "Ag", "Ag", "Ag", "Ag", "Sn", "Sn"], "cartesian_positions_angstrom": [[-3.086, 4.837, -16.087], [-6.283, 4.812, -16.183], [-6.238, 9.871, -16.133], [0.006, 4.793, -16.078], [-1.412, 7.37, -16.07], [-4.762, 7.387, -16.038], [-1.584, 2.279, -16.009], [-7.845, 7.371, -15.995], [1.619, 5.61, -13.802], [-7.759, 5.469, -13.762], [-1.515, 5.582, -13.706], [-4.808, 5.492, -13.779], [-3.148, 3.053, -13.601], [0.014, 3.038, -13.622], [-6.21, 8.024, -13.592], [-3.141, 7.964, -13.462], [-0.008, 3.223, -11.329], [-3.142, 3.237, -11.316], [-6.293, 8.315, -11.319], [-3.147, 8.326, -11.315], [-6.302, 5.1, -11.284], [-3.134, 5.06, -11.251], [-6.318, 10.149, -11.26], [0.004, 5.052, -11.245], [-7.876, 7.659, -10.494], [-1.568, 2.56, -10.483], [-1.55, 7.659, -10.464], [-7.877, 5.692, -10.442], [-1.57, 5.704, -10.421], [-4.719, 5.699, -10.441], [-4.742, 7.661, -10.457], [1.563, 5.696, -10.405], [-1.575, 3.209, -8.627], [1.57, 3.202, -8.631], [-4.72, 3.211, -8.629], [-4.715, 8.309, -8.625], [-1.573, 5.095, -8.591], [-4.72, 5.1, -8.601], [-7.868, 5.103, -8.604], [1.569, 5.094, -8.59], [-6.292, 5.682, -7.72], [-3.149, 5.683, -7.715], [-0.001, 0.581, -7.711], [-0.004, 5.681, -7.706], [-0.002, 2.548, -7.724], [-3.143, 2.549, -7.721], [-6.296, 7.649, -7.723], [-3.145, 7.647, -7.718], [-3.146, 5.105, -5.893], [-3.146, 3.211, -5.905], [-0.001, 5.103, -5.89], [0.0, 3.209, -5.904], [-6.291, 5.106, -5.895], [-3.145, 8.309, -5.904], [0.0, 0.007, -5.892], [-6.29, 8.307, -5.905], [-4.718, 2.55, -4.994], [-1.573, 5.681, -4.994], [-1.573, 2.55, -4.994], [1.573, 5.681, -4.994], [-4.718, 7.647, -4.994], [-4.718, 5.681, -4.994], [1.573, 2.55, -4.994], [-7.864, 5.681, -4.994], [-1.573, 5.109, -3.178], [-1.573, 3.217, -3.178], [1.573, 5.109, -3.178], [1.573, 3.217, -3.178], [-4.718, 5.109, -3.178], [-4.718, 3.217, -3.178], [-7.864, 5.109, -3.178], [-4.718, 8.314, -3.178], [-3.145, 2.55, -2.27], [0.0, 5.681, -2.27], [0.0, 2.55, -2.27], [0.0, 0.584, -2.27], [-3.145, 7.647, -2.27], [-3.145, 5.681, -2.27], [-6.291, 7.647, -2.27], [-6.291, 5.681, -2.27], [0.0, 5.109, -0.454], [0.0, 3.217, -0.454], [0.0, 0.012, -0.454], [-6.291, 8.314, -0.454], [-3.145, 5.109, -0.454], [-3.145, 3.217, -0.454], [-6.291, 5.109, -0.454], [-3.145, 8.314, -0.454], [-1.573, 2.55, 0.454], [1.573, 5.681, 0.454], [1.573, 2.55, 0.454], [-7.864, 5.681, 0.454], [-4.718, 2.55, 0.454], [-1.573, 5.681, 0.454], [-4.718, 7.647, 0.454], [-4.718, 5.681, 0.454], [1.573, 5.109, 2.27], [1.573, 3.217, 2.27], [-7.864, 5.109, 2.27], [-4.718, 8.314, 2.27], [-1.573, 5.109, 2.27], [-1.573, 3.217, 2.27], [-4.718, 5.109, 2.27], [-4.718, 3.217, 2.27], [0.0, 2.55, 3.178], [0.0, 0.584, 3.178], [-6.291, 7.647, 3.178], [-6.291, 5.681, 3.178], [-3.145, 2.55, 3.178], [0.0, 5.681, 3.178], [-3.145, 7.647, 3.178], [-3.145, 5.681, 3.178], [0.0, 0.012, 4.994], [-6.291, 8.314, 4.994], [-6.291, 5.109, 4.994], [-3.145, 8.314, 4.994], [0.0, 5.109, 4.994], [0.0, 3.217, 4.994], [-3.145, 5.109, 4.994], [-3.145, 3.217, 4.994], [1.572, 2.552, 5.903], [-7.863, 5.687, 5.892], [-4.719, 7.647, 5.9], [-4.719, 5.687, 5.892], [-1.572, 2.55, 5.901], [1.573, 5.685, 5.894], [-4.718, 2.548, 5.898], [-1.573, 5.685, 5.893], [-7.865, 5.113, 7.702], [-4.718, 5.113, 7.705], [1.568, 5.115, 7.709], [-1.574, 5.111, 7.709], [-1.572, 3.214, 7.725], [-4.722, 3.217, 7.719], [1.571, 3.218, 7.731], [-4.723, 8.315, 7.726], [0.003, 0.591, 8.594], [-3.149, 5.688, 8.592], [-6.296, 5.69, 8.594], [-0.003, 5.682, 8.598], [-3.149, 2.54, 8.614], [-3.147, 7.637, 8.613], [-0.002, 2.547, 8.628], [-6.294, 7.642, 8.626], [-6.31, 10.224, 10.414], [-6.277, 5.127, 10.414], [-3.144, 5.126, 10.432], [-3.154, 3.238, 10.44], [-0.009, 5.126, 10.444], [-6.293, 8.334, 10.472], [-3.148, 8.341, 10.451], [-0.012, 3.232, 10.474], [1.572, 5.715, 11.219], [-7.866, 5.725, 11.229], [-4.718, 5.73, 11.215], [-1.58, 5.722, 11.223], [-1.574, 7.61, 11.3], [-1.595, 2.509, 11.323], [-4.71, 7.611, 11.322], [-7.872, 7.678, 11.374], [-7.855, 5.336, 13.372], [1.659, 5.379, 13.504], [-1.579, 5.478, 13.516], [-4.74, 5.472, 13.507], [-3.118, 8.025, 13.684], [0.104, 2.844, 13.744], [-6.368, 7.954, 13.757], [-3.094, 2.967, 13.802], [-0.02, 4.776, 15.932], [-3.166, 4.794, 15.95], [-6.355, 9.874, 15.97], [-6.125, 4.755, 16.005], [-1.587, 7.275, 16.042], [-1.507, 2.155, 16.104], [-7.87, 7.302, 16.141], [-4.691, 7.332, 16.051], [-3.073, 8.102, 18.382], [1.607, 5.505, 18.393], [-4.63, 5.575, 18.397], [0.034, 2.996, 18.427], [-1.595, 5.522, 18.391], [-6.306, 8.1, 18.462], [-3.147, 3.005, 18.416], [-7.864, 5.519, 18.365], [-3.167, 4.712, 20.793], [-7.882, 7.265, 20.772], [-1.613, 7.307, 20.764], [-6.326, 9.86, 20.798], [-6.227, 4.754, 20.766], [-1.504, 2.205, 20.802], [-4.652, 7.297, 20.784], [0.068, 4.753, 20.775], [-3.116, 8.055, 23.168], [1.644, 5.54, 23.184], [-4.691, 5.539, 23.143], [0.079, 3.027, 23.17], [-1.588, 5.546, 23.111], [-6.316, 8.066, 23.181], [-3.149, 2.969, 23.188], [-7.875, 5.551, 23.142]]}}], "run_times": ["structure search with the learned potential PET-MAD, 4 runs (96 to 200 atoms): 292 to 873 s each on 16 vCPUs (AMD EPYC, Intel Xeon).", "r²SCAN relaxation in our DFT code, 4 runs (96 to 200 atoms): 192 to 349 s each on 16 vCPUs (Intel Xeon).", "r²SCAN single point in our DFT code (100 atoms): 447 s on 16 vCPUs (Intel Xeon).", "r²SCAN single point in our DFT code, 3 runs (96 to 200 atoms): 101 to 402 s each on 16 vCPUs (Intel Xeon)."]}